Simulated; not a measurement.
{"material": "amorphous Sn₇₂Si₁₉In₉ oxide", "family": "amorphous oxide semiconductors", "design": {"base": "Sn", "second": "In", "second_percent": 9, "third": "Si", "third_percent": 19, "fourth": null, "fourth_percent": 0}, "nominal_atomic_percent": {"In": 3.05, "O": 66.16, "Si": 6.43, "Sn": 24.37}, "method": "One cell of this glass, which learned potentials quenched from the melt and DFT then relaxed. One cell's values scatter about the glass's. Springs kept the hot anions from pairing. So fast a quench leaves more disorder than a real glass has, and the composition may really crystallise or unmix. VASP then calculated the cells in r²SCAN+rVV10 at one k-point, without spin. A cell counts as relaxed if no force is over 0.15 eV/Å. A learned potential proposes how the ions follow a strain or a field, and directions in which it slides are pinned. That can leave one cell's modulus a fifth too high. The moduli are Voigt's averages, an upper bound. Neighbours are counted within 1.32 times the cation's usual distance to its three nearest anions, and their means are over the cations. The mean bond length averages each kind of bond's median. The formation energy is from the elements' crystals and molecules, whose runs had their own cutoff and k-meshes, with no correction. The electrons' responses are plain r²SCAN's. ε∞ is from our DFT code, by perturbation theory on a 3×3×3 mesh, with the cells as VASP had relaxed them. The ions' part of κ is VASP's, with Born charges from a finite field at one k-point. The spectrum is VASP's, of independent electrons on a 3×3×3 mesh, with the empty bands raised by HSE06's shift. Tauc's line is fitted where α is 30,000 to 200,000 per cm, and no gap is given where it ends well below the cells' lowest transitions. The index is at 633 nm, from our DFT code's ε∞, with that spectrum's dispersion.", "check_against_measurements": {"summary": "Against measurements on dense films and bulk glasses of oxides and oxynitrides, this method's mean error, and its root-mean-square error in a change, were: density 1% low and 5% (45 cases); Young's modulus 18% low and 21% (29 cases); index 1% high and 3% (34 cases); dielectric constant κ 3% low and 37% (76 cases); Tauc gap 13% low and 23% (31 cases, and 1 with no value). Over amorphous materials of all sorts, they were 1% high and 2% for 50 bond lengths, and 1% high and 13% for 53 coordination numbers. No formation energy or thermal conductivity was compared. Those cases had ε∞ from VASP's finite field at one k-point, so the index and κ with our DFT code's ε∞ haven't been compared with measurements.", "properties": {"density": {"bar": "met", "least_change_taken_as_resolved": "12%"}, "Young's modulus": {"bar": "missed, with an error in a change of 21% (23% among films), against a bar of 11% and 64% for predicting no change", "least_change_taken_as_resolved": "26%"}, "refractive index": {"bar": "missed, with an error in a change of 4.1% among films, against a bar of 3.5% and 19% for predicting no change", "least_change_taken_as_resolved": "7%"}, "dielectric constant κ": {"bar": "missed, with an error in a change of 37% (45% among films), against a bar of 15% and 90% for predicting no change", "least_change_taken_as_resolved": "57%"}, "mean bond length": {"bar": "missed, with an error in a change of 2.7% among films, against a bar of 2% and 22% for predicting no change", "least_change_taken_as_resolved": "4%"}, "mean coordination number": {"bar": "missed, with an error in a change of 13% (15% among films), against a bar of 10% and 69% for predicting no change", "least_change_taken_as_resolved": "17%"}}}, "atoms_in_the_cell": {"In": 2, "O": 67, "Si": 7, "Sn": 25}, "density_g_per_cm3": 5.658, "youngs_modulus_gpa": 80.344, "mean_coordination": 5.353, "mean_bond_length_angstrom": 1.996, "formation_energy_ev_per_atom": -1.93, "static_dielectric_constant": 14.481, "refractive_index": 2.001, "tauc_gap_ev": 2.627, "bulk_modulus_gpa": 77.167, "shear_modulus_gpa": 30.285, "electronic_dielectric_constant": 3.836, "hse06_gap_between_levels_at_gamma_ev": 2.403, "failures": [], "structure_from_the_learned_potential": {"cubic_cell_side_angstrom": 10.958, "positions_angstrom": {"In": [[7.057, 1.079, 0.756], [8.738, 0.66, 3.896]], "O": [[2.09, 10.659, 1.782], [9.746, 6.708, 8.292], [9.744, 9.53, 1.921], [3.664, 8.405, 4.67], [10.408, 8.643, 5.787], [2.035, 10.283, 4.791], [5.431, 6.934, 8.755], [9.098, 3.216, 4.13], [0.786, 4.24, 4.307], [0.279, 4.016, 10.025], [2.194, 2.905, 7.895], [1.112, 8.121, 0.776], [1.89, 7.024, 9.392], [9.109, 5.133, 10.92], [0.176, 9.882, 7.806], [4.712, 0.219, 7.444], [9.569, 0.202, 5.755], [6.855, 2.561, 7.379], [7.849, 4.853, 8.174], [7.478, 3.104, 1.322], [7.0, 1.692, 4.379], [7.139, 10.696, 6.94], [4.593, 6.451, 6.131], [3.61, 8.786, 7.638], [3.393, 5.02, 8.834], [10.61, 3.748, 2.066], [10.372, 6.571, 2.264], [0.08, 4.755, 7.209], [1.642, 5.617, 1.121], [1.875, 6.889, 6.425], [5.614, 9.54, 9.863], [2.501, 9.589, 10.097], [10.853, 10.115, 10.427], [1.024, 1.834, 0.973], [8.78, 2.947, 9.454], [2.963, 4.514, 5.687], [3.647, 5.371, 3.31], [4.987, 1.631, 0.887], [9.321, 1.279, 0.866], [7.424, 8.137, 1.811], [6.118, 3.75, 9.805], [4.665, 9.368, 2.271], [7.518, 7.31, 10.315], [6.754, 1.292, 9.631], [3.38, 3.618, 0.325], [5.428, 3.521, 2.722], [3.107, 1.126, 9.685], [1.769, 7.496, 3.146], [10.713, 0.727, 3.166], [2.753, 2.403, 2.959], [6.219, 4.728, 5.015], [4.405, 2.163, 5.429], [7.876, 10.088, 10.948], [9.652, 6.106, 5.177], [9.131, 0.305, 8.69], [6.007, 7.2, 4.015], [5.236, 10.509, 4.917], [5.949, 5.815, 0.839], [7.175, 7.06, 6.318], [7.348, 10.666, 2.35], [3.657, 7.527, 0.268], [8.071, 5.347, 2.849], [8.116, 8.721, 8.124], [0.859, 1.842, 5.34], [7.887, 9.52, 4.435], [0.516, 1.265, 8.962], [2.244, 0.313, 7.242]], "Si": [[6.089, 6.323, 5.361], [2.03, 1.439, 8.452], [2.253, 8.095, 10.574], [7.14, 2.84, 8.935], [0.933, 6.874, 1.813], [10.616, 10.819, 9.016], [8.224, 9.522, 1.454]], "Sn": [[2.969, 6.469, 4.743], [8.59, 9.405, 6.269], [0.528, 10.796, 6.038], [5.428, 3.778, 0.683], [7.398, 10.426, 8.984], [5.525, 7.535, 10.673], [9.748, 4.714, 8.812], [7.969, 6.274, 1.108], [6.022, 1.254, 6.128], [3.655, 10.035, 6.036], [2.087, 4.89, 10.298], [9.578, 3.195, 0.452], [10.791, 6.821, 6.571], [0.018, 0.021, 1.213], [3.969, 10.302, 9.06], [0.75, 2.466, 3.24], [9.974, 5.037, 3.599], [2.813, 9.299, 3.033], [3.004, 1.644, 0.966], [7.506, 6.79, 8.277], [4.013, 3.593, 4.158], [3.527, 6.735, 7.894], [7.225, 3.609, 3.611], [6.089, 9.138, 3.64], [1.333, 3.562, 6.248]]}}, "structure_relaxed_by_dft": {"cubic_cell_side_angstrom": 10.944, "positions_angstrom": {"In": [[7.049, 1.086, 0.753], [8.73, 0.625, 3.881]], "O": [[2.101, 10.643, 1.779], [9.723, 6.708, 8.307], [9.735, 9.527, 1.938], [3.655, 8.386, 4.66], [10.403, 8.64, 5.786], [2.034, 10.274, 4.776], [5.413, 6.948, 8.76], [9.101, 3.235, 4.156], [0.793, 4.274, 4.313], [0.274, 4.006, 10.014], [2.176, 2.94, 7.917], [1.11, 8.118, 0.78], [1.85, 7.014, 9.36], [9.088, 5.129, 10.905], [0.224, 9.86, 7.802], [4.717, 0.214, 7.418], [9.565, 0.204, 5.747], [6.843, 2.57, 7.36], [7.828, 4.842, 8.172], [7.488, 3.102, 1.339], [7.01, 1.689, 4.372], [7.137, 10.694, 6.923], [4.586, 6.441, 6.121], [3.599, 8.783, 7.611], [3.414, 5.028, 8.844], [10.586, 3.745, 2.076], [10.338, 6.566, 2.254], [0.066, 4.755, 7.212], [1.624, 5.605, 1.112], [1.874, 6.864, 6.419], [5.603, 9.542, 9.853], [2.495, 9.579, 10.069], [10.837, 10.082, 10.423], [1.02, 1.836, 0.954], [8.771, 2.937, 9.438], [2.976, 4.497, 5.687], [3.654, 5.36, 3.297], [4.98, 1.615, 0.888], [9.312, 1.272, 0.855], [7.409, 8.131, 1.82], [6.111, 3.743, 9.804], [4.664, 9.299, 2.234], [7.507, 7.309, 10.312], [6.748, 1.293, 9.612], [3.37, 3.615, 0.333], [5.422, 3.5, 2.711], [3.118, 1.133, 9.672], [1.753, 7.471, 3.143], [10.705, 0.733, 3.162], [2.735, 2.406, 2.96], [6.192, 4.698, 4.995], [4.386, 2.122, 5.403], [7.873, 10.069, 10.926], [9.648, 6.127, 5.182], [9.132, 0.282, 8.662], [6.0, 7.177, 4.003], [5.245, 10.479, 4.885], [5.935, 5.804, 0.837], [7.165, 7.024, 6.314], [7.329, 10.648, 2.345], [3.63, 7.491, 0.239], [8.051, 5.34, 2.85], [8.089, 8.704, 8.109], [0.851, 1.857, 5.346], [7.889, 9.489, 4.424], [0.524, 1.255, 8.969], [2.254, 0.347, 7.227]], "Si": [[6.078, 6.298, 5.349], [2.033, 1.459, 8.451], [2.229, 8.083, 10.541], [7.134, 2.848, 8.915], [0.918, 6.862, 1.807], [10.618, 10.79, 9.009], [8.219, 9.512, 1.449]], "Sn": [[2.966, 6.45, 4.729], [8.581, 9.398, 6.261], [0.54, 10.793, 6.036], [5.41, 3.777, 0.686], [7.388, 10.414, 8.966], [5.512, 7.549, 10.682], [9.723, 4.717, 8.814], [7.953, 6.268, 1.113], [6.019, 1.259, 6.114], [3.664, 10.029, 6.008], [2.082, 4.88, 10.28], [9.574, 3.192, 0.451], [10.778, 6.831, 6.591], [0.026, 0.026, 1.212], [3.96, 10.296, 9.031], [0.736, 2.482, 3.259], [9.953, 5.05, 3.61], [2.813, 9.264, 3.012], [2.999, 1.642, 0.976], [7.472, 6.779, 8.276], [4.018, 3.581, 4.154], [3.521, 6.733, 7.877], [7.227, 3.592, 3.593], [6.096, 9.107, 3.61], [1.332, 3.577, 6.251]]}}, "run_times": ["r²SCAN response to a field in our DFT code, 4 runs (100 to 101 atoms): 27 to 34 s each on one H100."]}